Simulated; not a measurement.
{"formula": "Sr4PdBi2Sb2", "space_group": "C2/m", "property": "Bader charges", "method": {"name": "r²SCAN+rVV10, with Bader's analysis of the density", "program": "our DFT code", "known_error": "In our tests on over 100 crystals, our DFT code's and VASP's mean charges of an element differed by 0.01 e in the median, and by about 0.3 e at most, in perchlorates, where our DFT code's match a calculation with all the electrons."}, "notes": ["A Bader charge is not an oxidation state: in a salt it's usually smaller, and in an alloy it also counts how the atoms share the space.", "Our own script averages the atoms' charges, and gives any maximum of the density on a bond between two like atoms of a non-metal or metalloid to those atoms.", "Electrons between the atoms, as in an electride, count as an atom's unless the density has a maximum there.", "The values leave out spin–orbit coupling."], "values": {"mean_charges_e": {"Sr": 1.38, "Pd": -0.95, "Bi": -0.86, "Sb": -1.42}, "mean_basin_volumes_Å3": {"Sr": 21.2, "Pd": 30.1, "Bi": 44.1, "Sb": 45.9}}, "structure": {"cell": {"a": 12.88, "b": 9.168, "c": 4.997, "beta": 91.58}, "sites": [["Sr", "8j", 0.1281, 0.2318, 0.7411], ["Pd", "2a", 0, 0, 0], ["Bi", "4i", 0.4178, 0, 0.7553], ["Sb", "4i", 0.1861, 0, 0.2456]], "relaxed_in": "r²SCAN+rVV10", "starting_structure": "a calculated one from the Alexandria database"}, "ground_state": {"method": "r²SCAN+rVV10", "program": "our DFT code", "energy_above_hull_meV_per_atom": 91, "magnetic_order": "none"}, "notes_on_the_results": {"notes": ["The remaining notes are on the crystal's structure and ground state.", "Spin–orbit coupling takes the ground state's density of states at the Fermi level from 0.05 to 0.10 per eV per atom."]}, "run_times": {"this_property": ["Our DFT code, r²SCAN+rVV10 single point with Bader charges (9 atoms, 320 k-points): 11 s on 16 vCPUs (AMD EPYC)."]}}